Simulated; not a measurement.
{"formula": "ZrP2O7", "space_group": "Pnnm", "property": "electric field gradients and quadrupole couplings", "method": {"name": "r²SCAN", "program": "dft", "known_error": "In our tests on 74 crystals, 83 quadrupole couplings of various elements lay typically 10% from the measured ones, and within 25% four times in five, though small ones can be far off."}, "notes": ["The gradients are for atoms at rest. Vzz is the tensor's principal value of largest size. A coupling is the size of eQVzz/h, for the isotope's tabulated quadrupole moment Q (Stone, IAEA, INDC(NDS)-0833, 2021). A site's number counts its element's sites in the structure's order.", "The remaining notes are on the crystal's structure and ground state.", "A real form can lie above another if it is made at high pressure or temperature. DFT can also misrank two forms, as r²SCAN puts rutile above anatase, and hcp Co above bcc.", "The gap in r²SCAN is typically 20 to 30% too narrow, by our tests."], "caution": "Some of these results are doubtful; see the notes after them.", "structure": {"cell": {"a": 6.797, "b": 8.482, "c": 5.442}, "sites": [["Zr", "2a", 0, 0, 0], ["P", "4g", 0.1889, 0.3932, 0], ["O", "2c", 0, 0.5, 0], ["O", "4g", 0.1189, 0.2242, 0], ["O", "8h", 0.198, 0.933, 0.2691]], "relaxed_in": "r²SCAN", "starting_structure": "a measured one from the Crystallography Open Database"}, "values": {"sites": {"Zr": {"Vzz_1e21_V_per_m2": 1.32, "asymmetry": 0.83, "isotope": "91Zr", "quadrupole_coupling_size_MHz": 5.62, "highest_NQR_line_MHz": 1.53}, "P": {"Vzz_1e21_V_per_m2": 5.39, "asymmetry": 0.05}, "O1": {"Vzz_1e21_V_per_m2": 16.1, "asymmetry": 0.01, "Vzz_axis": "towards a neighbouring P", "isotope": "17O", "quadrupole_coupling_size_MHz": 9.97, "highest_NQR_line_MHz": 2.99}, "O2": {"Vzz_1e21_V_per_m2": 9.63, "asymmetry": 0.06, "Vzz_axis": "towards a neighbouring P", "isotope": "17O", "quadrupole_coupling_size_MHz": 5.96, "highest_NQR_line_MHz": 1.79}, "O3": {"Vzz_1e21_V_per_m2": 9.6, "asymmetry": 0.04, "Vzz_axis": "towards a neighbouring P", "isotope": "17O", "quadrupole_coupling_size_MHz": 5.94, "highest_NQR_line_MHz": 1.78}}}, "ground_state": {"method": "r²SCAN", "program": "dft", "energy_above_hull_meV_per_atom": 19, "magnetic_order": "none"}, "notes_on_the_results": {"notes": ["By Löwdin's projections, O1's p orbital along the axis of Vzz holds 1.49 electrons, and the two across it 1.85 each on average; O2's p orbital along the axis of Vzz holds 1.55 electrons, and the two across it 1.78 each on average; O3's p orbital along the axis of Vzz holds 1.55 electrons, and the two across it 1.78 each on average. These counts move charge from anions to cations, so they compare only between sites with like neighbours, and to about 0.03 electron. In our tests such counts followed large changes of a gradient, but not always those of about 10%.", "Where the asymmetry is near 1, Vzz's sign and axis say little.", "The remaining notes are on the crystal's structure and ground state.", "Its volume ends 6% larger than in the measured structure from which it began, which is beyond the usual error.", "The crystal lies 19 meV per atom above another structure of this formula, one built by analogy with a form of HfP₂O₇, in space group P2_1/c."]}, "run_times": {"this_property": ["r²SCAN single point with electric field gradients (20 atoms, 120 k-points): 9 s on 4 vCPUs (AMD EPYC).", "r²SCAN single point (20 atoms, 120 k-points): 14 s on 4 vCPUs (AMD EPYC).", "Together these used 92 vCPU-seconds."]}}